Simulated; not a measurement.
{"formula": "Zr3CuZn2", "space_group": "P4/mmm", "property": "relaxed structure and formation energy", "method": {"name": "r²SCAN", "program": "dft", "known_error": "On alloys and other crystals with few anions or none in our tests, it missed measured formation enthalpies by 0.05 eV per atom and volumes by 1.5% on average. Its competing phases and elements may have used any of our builds. Put on one zero, their energies agreed within 0.13 meV per atom in nine of ten, but about one magnetic run in fifty ended in another state."}, "notes": ["A learned potential took the relaxation's first steps, and DFT finished it. No distortion of lower symmetry was looked for, except any that an order of spins or orbitals brings, so the crystal may be unstable against one.", "The hull is built from a list of measured and predicted phases of these elements, in the same method. Most of those were relaxed by a learned potential and then loosely by DFT, which in a few left the potential's cell as it was.", "In our tests the cohesive energies of 22 transition metals missed by 0.4 eV per atom on average, and a compound carries its elements' errors in proportion.", "The states at the Fermi level are averaged over about 0.1 eV.", "A label such as Zr1 counts that element's sites, in the structure's order.", "The formation energy is relative to ω-Zr (lower in r²SCAN than its usual form), fcc Cu and hcp Zn.", "Our list of phases has no other structure of this formula, so none was compared."], "values": {"formation_energy_eV_per_atom": -0.236, "energy_above_hull_meV_per_atom": 33, "cohesive_energy_eV_per_atom": 4.22, "band_gap_eV": 0.0, "states_at_fermi_level_per_eV_per_atom": 0.9, "unenhanced_sommerfeld_coefficient_mJ_per_K2_per_mol_of_atoms": 2.12, "density_g_per_cm3": 7.2, "volume_Å3_per_atom": 17.99, "magnetic_order": "none", "dimensions_of_bonding": 3, "is_polar": false, "nearest_neighbours_Å": {"Zr–Cu": 2.83, "Zr–Zn": 2.87}, "neighbours": {"Zr1": "8 Zn at 2.88 Å and 6 Zr (4 at 3.28 and 2 at 3.40 Å)", "Zr2": "4 Cu at 2.83 Å, 4 Zn at 2.87 Å and 6 Zr (1 at 3.25, 4 at 3.28 and 1 at 3.40 Å)", "Cu": "8 Zr at 2.83 Å, 4 Cu at 3.28 Å and 2 Zn at 3.31 Å", "Zn": "8 Zr (4 at 2.87 and 4 at 2.88 Å), 4 Zn at 3.28 Å and 1 Cu at 3.31 Å"}, "lowest_mixture_of_other_formulas": [{"formula": "ZrZn", "space_group": "Pm-3m", "share_of_atoms": 0.667, "formation_energy_eV_per_atom": -0.322, "structure_is_from": "the Materials Project"}, {"formula": "Zr7Cu10", "space_group": "Cmce", "share_of_atoms": 0.218, "formation_energy_eV_per_atom": -0.183, "structure_is_from": "the Materials Project"}, {"formula": "Zr2Cu", "space_group": "I4/mmm", "share_of_atoms": 0.115, "formation_energy_eV_per_atom": -0.128, "structure_is_from": "the Materials Project"}], "energy_above_that_mixture_meV_per_atom": 33}, "structure": {"cell": {"a": 3.278, "c": 10.045}, "sites": [["Zr", "1a", 0, 0, 0], ["Zr", "2g", 0, 0, 0.3381], ["Cu", "1d", 0.5, 0.5, 0.5], ["Zn", "2h", 0.5, 0.5, 0.1701]], "relaxed_in": "r²SCAN", "before_relaxation": {"source": "a calculated one from the Alexandria database", "space_group": "P4/mmm", "cell": {"a": 3.283, "c": 10.192}, "sites": [["Zr", "1a", 0, 0, 0], ["Zr", "2g", 0, 0, 0.3378], ["Cu", "1d", 0.5, 0.5, 0.5], ["Zn", "2h", 0.5, 0.5, 0.1704]]}}, "notes_on_the_results": {"notes": ["The relaxed crystal is itself among the listed phases, one from Alexandria.", "No lower state came from starting with parallel or opposed spins."]}, "run_times": {"relaxation_and_ground_state": ["The learned potential PET-MAD, first guess at the structure, which DFT may not use (6 atoms): 13 s on 4 vCPUs (Intel Xeon).", "r²SCAN single point, 17 runs: from 5 s (6 atoms, 288 k-points, light settings) to 22 s (12 atoms, 144 k-points, spin-polarised, light settings) on 4 vCPUs (AMD EPYC), summing to 3.7 min.", "r²SCAN relaxation (6 atoms, 384 k-points, 4 steps): 11 s on 4 vCPUs (AMD EPYC).", "r²SCAN relaxation (6 atoms, 864 k-points, 4 steps): 10 s on 16 vCPUs (AMD EPYC).", "r²SCAN single point with band energies (6 atoms, 392 k-points, bands at 205 k-points): 11 s on 4 vCPUs (AMD EPYC).", "Together these used 20 vCPU-minutes."]}}